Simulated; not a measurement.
{"guest": "W", "face": "Ru(0001)", "about": "W in place of Ru, from the face inwards. That bears on whether it gathers at the face of a growing film of Ru, or is buried in it. The face was cut from the crystal with a = 2.71, c = 4.28 Å.", "method": "Plane-wave PAW DFT in VASP 6.6.1, with its usual datasets at 450 eV. rev-vdW-DF2 made the structures, from the proposals of the learned potential PET-MAD. RPBE, BEEF-vdW and r²SCAN+rVV10 are single points on those, with all lengths scaled to each one's own lattice. The face is an ideal one, in a small cell with no other defect, and energies are electronic unless they say otherwise. The slab is Ru54, 10.6 Å thick with its lowest 18 atoms held, in a cell of 0.57 nm² by 24.2 Å. Its k-mesh is 3×3 for structures and 4×4 shifted for energies, which are extrapolated from a Gaussian smearing of 0.2 eV, and have a dipole correction. The slab's runs have no spin, and each state was tested for a magnet from one start in rev-vdW-DF2. Against rev-vdW-DF2's, lengths are +0.9% in RPBE, +0.8% in BEEF-vdW, -0.3% in r²SCAN+rVV10. The guest is counted from solid W, and the atom that it replaces from solid Ru.", "search": "One Ru atom was replaced in each of 3 of its planes. At each site, PET-MAD relaxed 32 starts up to 1.5 Å off the site, and DFT the lowest one or two that stayed within 2.4 Å of it and left the other atoms on theirs. Any structure in which whole planes of the film had slid was set aside, even if lower, since these values are for the unfaulted film. The guest may be lower between the atoms, on top of the face, or where a neighbour has filled the site, none of which is sought here, and nor is any barrier.", "known_errors": ["Our check against measurements, mostly quoted ones, had only lone atoms in pure metals, with no halogen and only two on a lattice site. It added the interstitials' zero-point energies. For the deepest H's energy against the enthalpy of solution in the bulk, in 14 cases (H), rev-vdW-DF2 was off by a mean 0.11 eV (24% of their mean size), and by 21% in the changes between them, which met our mark. The first figure is 42% in RPBE, 52% in BEEF-vdW and 23% in r²SCAN+rVV10. For the face's state against the deepest, beside the enthalpy of segregation, in 15 cases (C, S, Si and H), rev-vdW-DF2 was off by a mean 0.29 eV (23% of their mean size), and by 56% in the changes between them, which missed our mark. The first figure is 25% in RPBE, 25% in BEEF-vdW and 30% in r²SCAN+rVV10. Those on a lattice site were off by 0.70 eV (50%) and 0.75 eV (79%), against measurements that we had marked beforehand as weak.", "In random samples, the differences between a case's states and tops moved by a mean 0.01 eV (1% of their mean size) and at most 0.10 eV, in 174 cases, with two more k-points each way in rev-vdW-DF2. Lone atoms' formation energies then moved by a mean 0.01 eV (1% of their mean size) and at most 0.14 eV, in 171 cases. The Bader charges' grid wasn't tested.", "Our DFT code, a second code with its own datasets, differed on the energies between states and tops by a mean 0.02 eV (1% of their mean size) and at most 0.14 eV, in 122 cases, and in r²SCAN+rVV10 by a mean 0.02 eV (1% of their mean size) and at most 0.15 eV, in 122 cases. It didn't repeat the formation energies.", "On lattice sites, a larger slab moved those differences in rev-vdW-DF2 by a mean 0.11 eV (13% of their mean size) and at most 0.53 eV, in 18 cases, and the formation energies by a mean 0.09 eV (5% of their mean size) and at most 0.59 eV, in 20 cases.", "Between the atoms, a larger slab moved those differences in rev-vdW-DF2 by a mean 0.08 eV (4% of their mean size) and at most 0.37 eV, in 9 cases, and the formation energies by a mean 0.05 eV (4% of their mean size) and at most 0.20 eV, in 9 cases.", "With three times the starts, on the same potential, 1 of 119 states and 1 of 15 tops were new or over 0.05 eV lower."], "sites": [{"site_under_the_outermost_atoms_Å": 0.0, "the_guest_lies": "in the site", "formation_energy_eV": {"rev-vdW-DF2": -0.17, "RPBE": -0.1, "BEEF-vdW": -0.06, "r²SCAN+rVV10": -0.13, "range": "0.11 eV, 96% of their mean size", "signs": "agree"}, "energy_over_that_at_4.2_Å_eV": {"rev-vdW-DF2": 0.03, "RPBE": 0.09, "BEEF-vdW": 0.13, "r²SCAN+rVV10": 0.02, "range": "0.11 eV, of values near zero", "signs": "too near zero to tell"}, "in_rev-vdW-DF2": {"move_off_the_site_Å": 0.02, "height_over_the_clean_face's_outermost_atoms_Å": 0.02, "nearest_neighbours_Å": {"Ru": [2.59, 2.59, 2.59, 2.72, 2.72, 2.72, 2.72, 2.72, 2.72]}, "bader_charge_e": 0.67, "largest_move_of_a_film_atom_Å": 0.03, "it_and_its_neighbours_Å": "W 0.00 0.00 0.02; Ru 0.00 -1.56 -2.05; Ru 1.35 0.78 -2.05; Ru -1.35 0.78 -2.05; Ru 1.35 2.36 0.02; Ru -1.37 -2.35 0.02; Ru 2.72 -0.01 0.01; Ru -1.35 2.36 0.02; Ru 1.37 -2.35 0.01; Ru -2.72 -0.01 0.02"}}, {"site_under_the_outermost_atoms_Å": 2.1, "the_guest_lies": "in the site", "formation_energy_eV": {"rev-vdW-DF2": -0.62, "RPBE": -0.62, "BEEF-vdW": -0.62, "r²SCAN+rVV10": -0.61, "range": "0.01 eV, 2% of their mean size", "signs": "agree"}, "energy_over_that_at_4.2_Å_eV": {"rev-vdW-DF2": -0.41, "RPBE": -0.43, "BEEF-vdW": -0.43, "r²SCAN+rVV10": -0.46, "range": "0.05 eV, 12% of their mean size", "signs": "agree"}, "in_rev-vdW-DF2": {"move_off_the_site_Å": 0.04, "height_over_the_clean_face's_outermost_atoms_Å": -2.01, "nearest_neighbours_Å": {"Ru": [2.58, 2.59, 2.59, 2.69, 2.69, 2.69, 2.71, 2.71, 2.71, 2.71, 2.71, 2.71]}, "bader_charge_e": 0.89, "largest_move_of_a_film_atom_Å": 0.04, "it_and_its_neighbours_Å": "W 0.00 0.00 -2.01; Ru -1.36 -0.79 0.04; Ru 0.00 1.57 0.04; Ru 1.36 -0.79 0.04; Ru 1.36 -0.79 -4.20; Ru -1.36 -0.79 -4.20; Ru 0.00 1.57 -4.20; Ru 1.36 2.35 -2.04; Ru -1.35 -2.35 -2.04; Ru -1.36 2.35 -2.04; Ru -2.71 0.00 -2.04; Ru 1.35 -2.35 -2.04; Ru 2.71 0.00 -2.04"}}, {"site_under_the_outermost_atoms_Å": 4.2, "the_guest_lies": "in the site", "formation_energy_eV": {"rev-vdW-DF2": -0.2, "RPBE": -0.19, "BEEF-vdW": -0.2, "r²SCAN+rVV10": -0.15, "range": "0.05 eV, 27% of their mean size", "signs": "agree"}, "in_rev-vdW-DF2": {"move_off_the_site_Å": 0.01, "height_over_the_clean_face's_outermost_atoms_Å": -4.18, "nearest_neighbours_Å": {"Ru": [2.66, 2.66, 2.66, 2.69, 2.69, 2.69, 2.72, 2.72, 2.72, 2.72, 2.72, 2.72]}, "bader_charge_e": 0.8, "largest_move_of_a_film_atom_Å": 0.03, "it_and_its_neighbours_Å": "W 0.00 0.00 -4.18; Ru 0.00 -1.57 -2.03; Ru 1.36 0.78 -2.03; Ru -1.36 0.78 -2.03; Ru -1.36 0.78 -6.36; Ru 0.00 -1.57 -6.36; Ru 1.36 0.78 -6.36; Ru 1.36 -2.35 -4.18; Ru 1.35 2.35 -4.18; Ru -2.72 0.00 -4.18; Ru -1.35 2.35 -4.18; Ru -1.36 -2.35 -4.18; Ru 2.72 0.00 -4.18"}}], "run_times": ["rev-vdW-DF2 single points on a crystal at several volumes in VASP, 2 runs (1 to 2 atoms): 370 to 403 s each on 16 vCPUs (AMD EPYC).", "RPBE single points on a crystal at several volumes in VASP, 2 runs (1 to 2 atoms): 21 to 45 s each on 16 vCPUs (AMD EPYC).", "BEEF-vdW single points on a crystal at several volumes in VASP, 2 runs (1 to 2 atoms): 228 to 384 s each on 16 vCPUs (AMD EPYC, Intel Xeon).", "r²SCAN+rVV10 single points on a crystal at several volumes in VASP, 2 runs (1 to 2 atoms): 94 to 132 s each on 16 vCPUs (AMD EPYC).", "a search with the learned potential PET-MAD, 4 runs (54 atoms): 44 to 50 s each on 16 vCPUs (AMD EPYC).", "rev-vdW-DF2 relaxation of a slab in VASP, with the learned potential PET-MAD choosing the steps, 5 runs (54 atoms): 605 to 1,107 s each on 16 vCPUs (AMD EPYC).", "rev-vdW-DF2 single point on a slab in VASP, with Bader's charges by critic2, 4 runs (54 atoms): 633 to 979 s each on 16 vCPUs (AMD EPYC).", "RPBE, BEEF-vdW and r²SCAN+rVV10 single points on a slab in VASP, 4 runs (54 atoms): 3,577 to 4,639 s each on 16 vCPUs (AMD EPYC, Intel Xeon).", "rev-vdW-DF2 test for spin in VASP, 4 runs (54 atoms): 1,859 to 2,623 s each on 16 vCPUs (AMD EPYC, Intel Xeon)."]}